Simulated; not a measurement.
{"formula": "Cs2Pu2O7", "space_group": "C2/m", "property": "altermagnetism and spin splitting", "method": {"name": "r²SCAN+U (U = 1 eV on Pu)", "program": "dft", "known_error": "Its classing of a given order agreed with a second analysis for all 137 antiferromagnets in our tests, so it is as sure as the calculated order and structure."}, "notes": ["The values leave out spin–orbit coupling.", "The remaining notes are on the crystal's structure and ground state.", "The moments on plutonium are the spins alone, without the orbital moment, which opposes the spin and is usually as large or larger. The real moments on plutonium, and their order, may be quite different, or they may vanish.", "With spin–orbit coupling a gap in r²SCAN+U is usually too narrow, so it needn't be nearer the real one than the gap without.", "r²SCAN+U can choose the wrong magnetic order, or give one to a crystal that really has none."], "caution": "The crystal's structure or ground state is in some doubt; see the notes after the results.", "values": {"is_altermagnet": false, "largest_spin_moment_within_a_sphere_μB": 1.75}, "structure": {"cell": {"a": 14.324, "b": 4.4, "c": 7.353, "beta": 114.25}, "sites": [["Cs", "4i", 0.4057, 0, 0.6135], ["Pu", "4i", 0.1505, 0, 0.992], ["O", "2a", 0, 0, 0], ["O", "4i", 0.0926, 0, 0.7221], ["O", "4i", 0.2059, 0, 0.2615], ["O", "4i", 0.3127, 0, 0.0033]], "relaxed_in": "r²SCAN+U (U = 1 eV on Pu)", "starting_structure": "a guess, made by putting other elements into another crystal's structure, and relaxing or resizing it with learned potentials"}, "ground_state": {"method": "r²SCAN+U", "program": "dft", "energy_above_hull_meV_per_atom": 0, "magnetic_order": "antiferromagnetic"}, "notes_on_the_results": {"notes": ["In the calculated order, spins are parallel out to 3.56 Å, and opposed in all of the Pu–Pu pairs at 4.36 Å and in none at 4.40 Å. The real crystal's pattern can be another.", "It isn't an altermagnet, since a translation takes one spin's atoms to the other's, which makes the two spins' bands the same at every k-point. None of the orders that were searched is one.", "The remaining notes are on the crystal's structure and ground state.", "An order of the f orbitals strains the crystal by up to 0.4% and shifts atoms by up to 0.03 Å, which is averaged out in the structure that is given."]}}